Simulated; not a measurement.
{"formula": "Zn2Ti2SnO7", "space_group": "Cmcm", "property": "electric field gradients and quadrupole couplings", "method": {"name": "r²SCAN", "program": "dft", "known_error": "In our tests on 74 crystals, 83 quadrupole couplings of various elements lay typically 10% from the measured ones, and within 25% four times in five, though small ones can be far off."}, "notes": ["The gradients are for atoms at rest. Vzz is the tensor's principal value of largest size. A coupling is the size of eQVzz/h, for the isotope's tabulated quadrupole moment Q (Stone, IAEA, INDC(NDS)-0833, 2021). A site's number counts its element's sites in the structure's order.", "Spin–orbit coupling is left out, which can move the gradients at and beside Sn. In our tests it moved some heavy elements' by next to nothing, and Bi's in Bi₂Se₃ by over half.", "The remaining notes are on the crystal's structure and ground state.", "The gap in r²SCAN is typically 20 to 30% too narrow, by our tests."], "caution": "Some of these results are doubtful; see the notes after them.", "values": {"sites": {"Zn": {"Vzz_1e21_V_per_m2": -0.96, "asymmetry": 0.84, "Vzz_axis": "at 38° to its shortest bond (to O)", "isotope": "67Zn", "quadrupole_coupling_size_MHz": 2.83, "highest_NQR_line_MHz": 0.767}, "Ti": {"Vzz_1e21_V_per_m2": 3.13, "asymmetry": 0.19, "isotope": "49Ti", "quadrupole_coupling_size_MHz": 18.7, "highest_NQR_line_MHz": 3.99}, "Sn": {"Vzz_1e21_V_per_m2": -14.8, "asymmetry": 0.41}, "O1": {"Vzz_1e21_V_per_m2": -4.45, "asymmetry": 0.73, "isotope": "17O", "quadrupole_coupling_size_MHz": 2.75, "highest_NQR_line_MHz": 0.762}, "O2": {"Vzz_1e21_V_per_m2": -3.97, "asymmetry": 0.54, "isotope": "17O", "quadrupole_coupling_size_MHz": 2.45, "highest_NQR_line_MHz": 0.7}, "O3": {"Vzz_1e21_V_per_m2": -3.75, "asymmetry": 0.57, "isotope": "17O", "quadrupole_coupling_size_MHz": 2.32, "highest_NQR_line_MHz": 0.659}}}, "structure": {"cell": {"a": 14.017, "b": 7.145, "c": 6.522}, "sites": [["Zn", "8e", 0.1945, 0, 0], ["Ti", "8g", 0.1162, 0.3653, 0.25], ["Sn", "4c", 0, 0.8146, 0.25], ["O", "4c", 0, 0.5113, 0.25], ["O", "8g", 0.2301, 0.4868, 0.25], ["O", "16h", 0.1136, 0.2233, 0.0238]], "relaxed_in": "r²SCAN", "starting_structure": "a calculated one from the Alexandria database"}, "ground_state": {"method": "r²SCAN", "program": "dft", "energy_above_hull_meV_per_atom": 112, "magnetic_order": "none"}, "notes_on_the_results": {"notes": ["Where the asymmetry is near 1, Vzz's sign and axis say little."]}, "run_times": {"this_property": ["r²SCAN single point with electric field gradients (24 atoms, 128 k-points): 11 s on 16 vCPUs (AMD EPYC)."]}}